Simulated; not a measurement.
{"formula": "Sr2BiBr", "space_group": "R-3m", "property": "relaxed structure and formation energy", "method": {"name": "r²SCAN+rVV10", "program": "our DFT code", "known_error": "On compounds with a large volume per atom in our tests, it missed measured formation enthalpies by 0.06 eV per atom and volumes by 1.7% on average. Its competing phases and elements may have used any of our builds. Put on one zero, their energies agreed within 0.13 meV per atom in nine of ten, but about one magnetic run in fifty ended in another state."}, "notes": ["A learned potential took the relaxation's first steps, and DFT finished it. No distortion of lower symmetry was looked for, except any that an order of spins or orbitals brings, so the crystal may be unstable against one.", "The values with spin–orbit coupling rest on a further run, with no atom moved. All the others leave it out. In our tests on six compounds, our DFT code and VASP differed by 0.01 eV per atom on average in the coupling's effect on the formation energy.", "The hull is built from a list of measured and predicted phases of these elements, in the same method. Most of those were relaxed by a learned potential and then loosely by DFT, which in a few left the potential's cell as it was.", "Without spin–orbit coupling, which lowers free atoms of Tl, Pb, Bi and Po, the cohesive energy is too high.", "Its two gaps alone don't show whether spin–orbit coupling has inverted the bands.", "Without spin–orbit coupling, the gap in r²SCAN+rVV10 of a compound of Pb, Bi or Po can be far wider than the real one, as it is in PbTe and Bi₂Te₃.", "With spin–orbit coupling a gap in r²SCAN+rVV10 is usually too narrow, unless the bands are inverted, so it needn't be nearer the real one than the gap without."], "structure": {"cell": {"a": 4.84, "c": 21.862}, "sites": [["Sr", "6c", 0, 0, 0.2555], ["Bi", "3a", 0, 0, 0], ["Br", "3b", 0, 0, 0.5]], "relaxed_in": "r²SCAN+rVV10", "before_relaxation": {"source": "a calculated one, made by putting other elements into a structure from the Materials Project or the Crystallography Open Database and relaxing it with the learned potential PET-OMat", "space_group": "R-3m", "cell": {"a": 4.881, "c": 22.562}, "sites": [["Sr", "6c", 0, 0, 0.257], ["Bi", "3a", 0, 0, 0], ["Br", "3b", 0, 0, 0.5]]}}, "values": {"formation_energy_eV_per_atom": -1.59, "energy_above_hull_meV_per_atom": 72, "cohesive_energy_eV_per_atom": 3.57, "band_gap_eV": 0.94, "gap_is_direct": true, "least_direct_gap_eV": 0.94, "density_g_per_cm3": 5.21, "volume_Å3_per_atom": 36.96, "magnetic_order": "none", "formation_energy_with_spin_orbit_eV_per_atom": -1.578, "band_gap_with_spin_orbit_eV": 0.47, "least_direct_gap_with_spin_orbit_eV": 0.47, "dimensions_of_bonding": 3, "is_polar": false, "nearest_neighbours_Å": {"Sr–Bi": 3.27, "Sr–Br": 3.4}, "neighbours": {"Sr": "3 Bi at 3.27 Å and 3 Br at 3.40 Å", "Bi": "6 Sr at 3.27 Å [octahedron, angles 85 to 95°]", "Br": "6 Sr at 3.40 Å [BrSr₆ octahedron]"}, "lowest_mixture_of_other_formulas": [{"formula": "Sr5Bi3Br", "space_group": "P6_3/mcm", "share_of_atoms": 0.75, "formation_energy_eV_per_atom": -1.409, "structure_is_by_analogy": true}, {"formula": "SrBr2", "space_group": "P4/n", "share_of_atoms": 0.25, "formation_energy_eV_per_atom": -2.424, "structure_is_from": "the Materials Project"}], "energy_above_that_mixture_meV_per_atom": 72}, "notes_on_the_results": {"notes": ["Through its 3 Br, Sr shares edges with 3 Sr, and corners with 9 Sr (Sr–Br–Sr 91 to 180°). That count leaves out Bi.", "The formation energy is relative to fcc Sr (ferromagnetic in r²SCAN+rVV10, unlike the real metal; the moments lower that metal by about 8 meV per Sr atom), rhombohedral Bi and solid Br₂.", "Another structure of this formula, one from OQMD in space group I4_1/amd, lies 38 meV per atom below the crystal. That structure has a formation energy of −1.629 eV per atom and 36.6 Å³ per atom, and is listed with 8 atoms in its primitive cell. On its own mesh of k-points, that structure's gap is 1.2 eV in r²SCAN+rVV10.", "No moments survive from a start with parallel spins.", "The band gap is direct, at Γ."]}, "run_times": {"relaxation_and_ground_state": ["The learned potential PET-MAD, first guess at the structure, which DFT may not use (4 atoms): 13 s on 4 vCPUs (Intel Xeon).", "Our DFT code, r²SCAN+rVV10 single point, 2 runs (4 atoms): 6 s (108 k-points) and 8 s (64 k-points, spin-polarised) on 4 vCPUs (Intel Xeon).", "Our DFT code, r²SCAN+rVV10 relaxation, 2 runs (4 atoms): 9 s (256 k-points, 4 steps) and 30 s (108 k-points, 6 steps) on 4 vCPUs.", "Our DFT code, r²SCAN+rVV10 single point with band energies, 2 runs (4 atoms, 196 k-points): 4 s (bands at 3 k-points) and 8 s (bands at 98 k-points) on 4 vCPUs (Intel Xeon 6975P-C).", "Our DFT code, r²SCAN+rVV10+SOC single point with band energies, 2 runs (4 atoms, 108 k-points): 7 s (bands at 8 k-points) and 9 s (with a search for the band edges over many further k-points) on 4 vCPUs (Intel Xeon 6975P-C).", "Together these used 6.3 vCPU-minutes."]}}